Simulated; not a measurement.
{"material": "amorphous SiO₂/largely crystalline HfO₂ with an oxide layer of 75% Sr and 25% Mo", "family": "dipole layers between amorphous silica and largely crystalline hafnia", "design": {"dopant": "Sr", "codopant": "Mo", "share": 25}, "added_cations_1e14_per_cm2": {"Mo": 1.81, "Sr": 5.44}, "method": "Learned potentials made this structure. NEP89 quenched the two films, and PET-MAD relaxed them, and then, with every mass set to 25 u, melted the middle of the stack at 5000 K, held it at 3200 K for 4.5 ps, cooled it to 1400 K in 9 ps and then to 100 K, and relaxed it. r²SCAN at 500 eV (PAW, Γ point, dipole correction) then relaxed it for up to 12 steps, towards 0.12 eV/Å. Atoms tagged 0 stayed where the potentials put them, and those tagged 2 moved as one body. The undoped stacks' and crystalline oxides' values were calculated beforehand in the DFT code, with the same PAW files. A threshold shift is the vacuum step of a blank, which is the same stack with a layer of HfO₂, less this stack's.", "check_against_measurements": "This method missed its check: for six elements, differences between mean shifts were 0.32 V off, where 0.25 was allowed and predicting no change gives 0.44. That supports a large change's direction, and not its size. The other quantities are unchecked. No measured shift was compared for Mo. Measured with Sr alone, in other stacks: the most negative of five caps of unknown dose (Kirsch et al., Applied Physics Letters, 2008), whose shifts were 0.25 to 0.6 V in size (Sivasubramani et al., VLSI Symposium 2007).", "limits": "There is no silicon channel, gate metal or fixed charge, and the layer was put at the interface by hand. The potentials have no explicit long-range electrostatics. PET-MAD's energies favour large dipoles more than r²SCAN's do, so it probably exaggerates differences between layers. The slab's free faces can set its gap. The melt's height is fixed by an assumed volume for each oxide, which the added thickness mostly repeats.", "note": "This is one small glass. Its step scatters from glass to glass by 0.6 to 1.2 V, depending on the layer, so only the mean of many is a prediction. A state's shares are as the DFT code divides it among the atoms, and another division would give other shares.", "zero_of_the_shifts": "The blank only adds HfO₂ to HfO₂, which should shift nothing, yet its vacuum step lies 0.26 ± 0.05 V from that of the stack with no layer, for an unknown cause. So the zero of these shifts is unsure by about that much, and those from the blank were mostly more negative than the measured ones.", "threshold_shift_of_all_cells_V": {"mean": -0.851, "standard_error": 0.081, "cells": 127, "mean_from_the_stack_with_no_layer": -0.588}, "r2SCAN": {"vacuum_step_hafnia_less_silica_eV": -0.148, "slab_gap_eV": 2.406, "highest_filled_state_shares": {"Si": 0.0, "O": 0.95, "Hf": 0.05, "Mo": 0.0, "Sr": 0.0}, "lowest_empty_state_shares": {"Si": 0.0, "O": 0.39, "Hf": 0.04, "Mo": 0.56, "Sr": 0.01}, "threshold_shift_V": -0.703, "largest_force_left_eV_per_angstrom": 0.374, "dopants": {"Mo": {"effective_coordination_number": 4.24, "oxygen_bond_angstrom": 1.805, "share_of_its_oxygens_on_Si": 0.0, "share_of_its_oxygens_on_Hf": 0.78}, "Sr": {"effective_coordination_number": 5.91, "oxygen_bond_angstrom": 2.567, "share_of_its_oxygens_on_Si": 0.4, "share_of_its_oxygens_on_Hf": 0.6}}, "Si_O_Si_bridges": 45, "oxygens_on_one_Si": 6, "O_O_bonds": 0}, "structure_from_the_learned_potentials": {"cell_angstrom": [10.5, 10.5, 29.0], "elements": "Si O Si O O O O O O Si O O O O Si Si O Si O Si O O O O Si O Si Si O O Si O O Si Si Si O O O Si O Si O O O Si Si Si Si O O O O O O O O O O O Si Si O O Si O O Si O O O O O O O Hf Hf O O Hf O O O Hf O O Hf O Hf O O Hf O Hf O O Hf Hf O O Hf O O Hf O O O O Hf Hf Hf O O O O O Hf O Hf O O O O O O O O Hf Hf O O O Hf Hf Hf O O O O O O Hf Hf O O Mo Sr O O O Mo O Sr O O Sr Sr O Sr O O O O Sr", "tags": "00010100001101010001111001111001111101100101001000011001000111011110001111212111112121212121211111221211212122221112212222211211122122121222122211111111111111111111", "positions_angstrom": [[9.522, 5.212, 6.324], [1.116, 10.161, 7.535], [8.882, 2.516, 6.317], [8.555, 7.814, 12.68], [2.77, 6.05, 5.492], [8.266, 2.989, 12.359], [8.828, 3.955, 5.54], [6.67, 3.954, 8.89], [2.35, 8.626, 5.61], [1.227, 9.735, 5.945], [0.61, 7.917, 12.901], [9.396, 5.342, 12.358], [7.623, 1.512, 6.05], [4.604, 8.181, 10.063], [9.323, 7.994, 6.264], [3.364, 4.385, 9.046], [2.025, 3.406, 5.229], [4.542, 7.228, 8.775], [2.175, 1.933, 7.28], [2.93, 0.362, 10.918], [9.496, 9.393, 9.862], [0.798, 1.804, 9.491], [2.558, 1.87, 11.412], [5.944, 7.46, 7.956], [6.15, 8.318, 6.576], [4.428, 10.464, 11.374], [9.776, 8.172, 13.748], [10.032, 7.934, 9.415], [2.866, 0.271, 9.312], [8.635, 5.38, 7.692], [1.447, 2.0, 5.823], [6.778, 9.543, 10.278], [8.339, 1.019, 10.691], [8.416, 6.535, 11.643], [9.345, 3.903, 11.589], [1.428, 2.778, 10.659], [1.71, 0.561, 5.102], [4.274, 3.104, 9.346], [5.559, 8.507, 12.541], [3.375, 7.465, 6.06], [9.518, 6.581, 5.482], [7.366, 1.704, 11.843], [7.717, 8.217, 6.156], [4.204, 5.748, 9.44], [3.365, 7.484, 7.685], [2.111, 4.739, 6.206], [1.607, 8.208, 11.638], [8.258, 4.146, 8.667], [6.875, 0.624, 7.217], [3.033, 4.495, 7.501], [9.944, 7.774, 7.77], [6.858, 0.873, 13.095], [0.317, 3.222, 11.74], [5.924, 9.937, 6.669], [8.842, 2.826, 7.915], [1.006, 7.822, 10.153], [4.935, 7.755, 5.605], [0.576, 4.932, 6.704], [10.242, 9.147, 5.576], [2.951, 7.578, 12.153], [8.147, 10.245, 9.712], [5.816, 2.661, 9.352], [5.98, 1.523, 8.209], [9.09, 6.883, 10.193], [5.423, 9.169, 11.094], [9.053, 4.156, 10.048], [9.442, 7.261, 15.053], [1.67, 0.915, 8.432], [10.326, 1.927, 5.946], [8.086, 10.448, 8.062], [2.08, 4.141, 10.018], [1.883, 9.864, 11.666], [6.244, 9.455, 18.904], [9.617, 9.728, 14.143], [1.502, 4.629, 23.893], [2.39, 1.995, 16.613], [8.507, 6.074, 22.363], [8.306, 3.105, 19.742], [5.316, 6.234, 20.274], [1.109, 4.848, 17.789], [3.511, 0.721, 17.927], [1.384, 0.93, 20.259], [6.75, 2.238, 21.887], [10.204, 2.154, 19.64], [1.495, 2.185, 23.831], [5.071, 7.407, 18.059], [3.25, 3.481, 23.47], [1.803, 2.744, 18.45], [6.752, 3.488, 23.474], [4.372, 3.414, 19.381], [5.005, 9.88, 23.89], [4.626, 9.373, 17.583], [10.248, 7.481, 21.872], [4.588, 5.425, 18.629], [8.745, 0.691, 20.239], [3.18, 8.593, 16.081], [9.239, 7.535, 17.141], [9.962, 0.378, 15.841], [6.755, 10.208, 22.077], [8.507, 9.886, 23.888], [8.041, 10.446, 18.487], [3.255, 4.952, 22.078], [6.481, 4.331, 18.456], [6.764, 7.547, 19.513], [10.251, 10.207, 22.066], [6.196, 4.083, 14.708], [3.249, 2.231, 21.882], [7.568, 6.691, 17.812], [5.005, 0.822, 22.368], [10.254, 8.735, 23.456], [1.502, 0.819, 22.355], [10.243, 2.235, 21.876], [4.076, 2.45, 15.5], [8.387, 9.634, 16.578], [8.28, 6.164, 20.232], [8.503, 2.193, 23.84], [5.005, 6.07, 22.367], [6.151, 2.274, 10.88], [3.256, 8.733, 23.46], [6.765, 7.486, 21.881], [3.258, 7.479, 21.877], [3.256, 10.204, 22.069], [4.999, 4.632, 23.898], [9.569, 5.281, 17.028], [1.436, 0.74, 15.519], [1.504, 7.438, 23.826], [5.022, 1.065, 20.277], [3.226, 1.785, 19.707], [8.437, 4.894, 18.751], [8.514, 7.442, 23.838], [6.754, 4.959, 22.084], [1.761, 6.335, 16.288], [8.502, 0.826, 22.361], [1.504, 6.066, 22.359], [6.332, 2.599, 19.637], [4.997, 2.188, 23.844], [2.643, 5.567, 18.796], [5.01, 7.439, 23.836], [8.504, 4.636, 23.895], [10.253, 4.953, 22.074], [0.456, 8.965, 16.677], [6.76, 8.736, 23.466], [10.25, 3.482, 23.466], [1.505, 9.88, 23.881], [4.319, 5.178, 16.525], [4.501, 4.197, 15.087], [9.816, 4.251, 14.852], [1.41, 3.68, 16.106], [3.642, 4.849, 13.732], [5.402, 9.939, 15.864], [1.85, 7.906, 17.114], [6.968, 5.99, 11.48], [4.734, 6.086, 11.926], [0.385, 7.042, 18.304], [10.388, 4.171, 19.242], [3.521, 9.436, 13.878], [7.104, 9.217, 14.251], [8.737, 8.602, 19.01], [6.621, 1.707, 15.597], [6.754, 1.48, 18.058], [9.891, 0.998, 17.941], [2.634, 8.609, 18.582], [9.031, 1.983, 15.353], [0.445, 8.934, 19.972]]}, "structure_after_r2SCAN": {"cell_angstrom": [10.5, 10.5, 29.0], "elements": "Si O Si O O O O O O Si O O O O Si Si O Si O Si O O O O Si O Si Si O O Si O O Si Si Si O O O Si O Si O O O Si Si Si Si O O O O O O O O O O O Si Si O O Si O O Si O O O O O O O Hf Hf O O Hf O O O Hf O O Hf O Hf O O Hf O Hf O O Hf Hf O O Hf O O Hf O O O O Hf Hf Hf O O O O O Hf O Hf O O O O O O O O Hf Hf O O O Hf Hf Hf O O O O O O Hf Hf O O Mo Sr O O O Mo O Sr O O Sr Sr O Sr O O O O Sr", "tags": "00010100001101010001111001111001111101100101001000011001000111011110001111212111112121212121211111221211212122221112212222211211122122121222122211111111111111111111", "positions_angstrom": [[9.522, 5.212, 6.324], [1.116, 10.161, 7.535], [8.882, 2.516, 6.317], [8.57, 7.817, 12.509], [2.77, 6.05, 5.492], [8.21, 2.998, 12.288], [8.828, 3.955, 5.54], [6.67, 3.954, 8.89], [2.35, 8.626, 5.61], [1.227, 9.735, 5.945], [0.651, 7.754, 12.59], [9.363, 5.329, 12.297], [7.623, 1.512, 6.05], [4.608, 8.256, 9.991], [9.323, 7.994, 6.264], [3.353, 4.405, 9.056], [2.025, 3.406, 5.229], [4.542, 7.228, 8.775], [2.175, 1.933, 7.28], [2.986, 0.376, 10.88], [9.544, 9.386, 9.861], [0.796, 1.787, 9.501], [2.577, 1.872, 11.402], [5.944, 7.46, 7.956], [6.15, 8.318, 6.576], [4.485, 10.479, 11.335], [9.884, 8.158, 13.461], [10.131, 7.953, 9.385], [2.91, 0.313, 9.274], [8.635, 5.38, 7.692], [1.447, 2.0, 5.823], [6.827, 9.53, 10.256], [8.364, 1.036, 10.627], [8.444, 6.524, 11.509], [9.325, 3.88, 11.562], [1.428, 2.77, 10.663], [1.71, 0.561, 5.102], [4.266, 3.123, 9.33], [5.627, 8.493, 12.491], [3.375, 7.465, 6.06], [9.518, 6.581, 5.482], [7.369, 1.692, 11.767], [7.717, 8.217, 6.156], [4.19, 5.764, 9.466], [3.365, 7.484, 7.685], [2.111, 4.739, 6.206], [1.75, 8.195, 11.485], [8.258, 4.146, 8.667], [6.875, 0.624, 7.217], [3.033, 4.495, 7.501], [9.944, 7.774, 7.77], [6.911, 0.851, 13.027], [0.31, 3.21, 11.757], [5.924, 9.937, 6.669], [8.842, 2.826, 7.915], [1.165, 7.888, 9.968], [4.935, 7.755, 5.605], [0.576, 4.932, 6.704], [10.242, 9.147, 5.576], [3.08, 7.571, 12.016], [8.189, 10.226, 9.697], [5.8, 2.668, 9.332], [5.98, 1.523, 8.209], [9.269, 6.836, 10.143], [5.462, 9.156, 11.053], [9.105, 4.129, 10.012], [9.664, 7.226, 14.766], [1.67, 0.915, 8.432], [10.326, 1.927, 5.946], [8.086, 10.448, 8.062], [2.056, 4.132, 10.006], [1.95, 9.855, 11.598], [6.589, 9.35, 18.569], [9.802, 9.724, 13.8], [1.852, 4.54, 23.494], [2.662, 1.753, 16.348], [8.858, 5.985, 21.964], [8.648, 3.022, 19.334], [5.683, 6.085, 19.848], [1.494, 4.749, 17.494], [3.776, 0.601, 17.633], [1.73, 0.842, 19.872], [7.101, 2.149, 21.488], [10.552, 2.078, 19.266], [1.846, 2.096, 23.431], [5.474, 7.293, 17.655], [3.601, 3.392, 23.07], [2.101, 2.681, 18.126], [7.102, 3.399, 23.074], [4.73, 3.347, 18.964], [5.356, 9.79, 23.49], [4.912, 9.256, 17.335], [10.599, 7.392, 21.473], [4.996, 5.327, 18.147], [9.094, 0.61, 19.836], [3.601, 8.312, 15.743], [9.603, 7.465, 16.829], [10.209, 0.408, 15.454], [7.106, 10.119, 21.677], [8.858, 9.797, 23.488], [8.355, 10.358, 18.112], [3.606, 4.863, 21.678], [6.845, 4.197, 17.938], [7.123, 7.43, 19.162], [10.602, 10.118, 21.667], [5.584, 4.109, 13.812], [3.6, 2.142, 21.483], [7.944, 6.583, 17.443], [5.356, 0.733, 21.968], [10.606, 8.646, 23.056], [1.853, 0.73, 21.956], [10.594, 2.146, 21.477], [4.202, 2.234, 15.132], [8.737, 9.575, 16.24], [8.632, 6.054, 19.835], [8.854, 2.104, 23.44], [5.356, 5.981, 21.967], [6.126, 2.234, 10.841], [3.607, 8.644, 23.061], [7.116, 7.397, 21.482], [3.609, 7.39, 21.478], [3.608, 10.115, 21.67], [5.35, 4.542, 23.498], [9.99, 5.178, 16.667], [1.715, 0.608, 15.117], [1.855, 7.349, 23.426], [5.368, 0.992, 19.872], [3.573, 1.747, 19.374], [8.803, 4.794, 18.339], [8.865, 7.353, 23.439], [7.105, 4.869, 21.685], [1.888, 6.209, 15.865], [8.853, 0.737, 21.962], [1.855, 5.976, 21.96], [6.682, 2.518, 19.229], [5.348, 2.099, 23.444], [3.045, 5.534, 18.366], [5.361, 7.35, 23.437], [8.855, 4.547, 23.495], [10.604, 4.863, 21.674], [0.85, 8.867, 16.267], [7.111, 8.647, 23.066], [10.601, 3.393, 23.066], [1.856, 9.79, 23.481], [4.501, 5.064, 16.063], [4.056, 4.06, 14.669], [10.67, 4.55, 14.422], [2.044, 3.605, 15.766], [2.981, 4.739, 13.463], [5.591, 9.991, 15.66], [2.182, 7.768, 16.726], [6.996, 6.028, 11.228], [4.838, 6.016, 12.066], [0.756, 6.957, 17.989], [10.739, 4.112, 18.914], [3.731, 9.681, 13.799], [7.247, 9.208, 14.148], [9.104, 8.521, 18.634], [6.865, 2.068, 15.26], [7.096, 1.397, 17.659], [10.256, 0.942, 17.536], [2.977, 8.504, 18.206], [9.395, 2.07, 15.0], [0.827, 8.862, 19.596]]}, "run_times": ["melt and quench of 2 cells with the learned potential PET-MAD, 64 runs (164 atoms): 2,013 to 4,847 s each on 4 vCPUs (AMD EPYC, Intel Xeon).", "r²SCAN relaxation, 128 runs (164 atoms): 104 to 1,006 s each on 16 vCPUs (AMD EPYC, Intel Xeon).", "HSE06 single point, 4 runs (164 atoms): 482 to 941 s each on 16 vCPUs (AMD EPYC, Intel Xeon)."]}